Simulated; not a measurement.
{"formula": "SrCa(O2)2", "space_group": "C2", "property": "refractive index and optical absorption", "method": {"name": "r²SCAN by independent particles, moved to HSE06's gap, without excitons, local fields, phonons or spin–orbit coupling", "program": "dft", "known_error": "In our tests on 54 crystals with direct gaps over 1.2 eV, it missed the refractive index measured below the gap by 3% on average, while Abbe numbers were about a quarter too high, and absorption near the edge was often only half the measured."}, "notes": ["Local fields, which are strong in a molecule or a molecular ion, would lower the index most along its bonds, and can halve the birefringence.", "Coordinates of k are in the reciprocal axes of the conventional cell.", "The remaining notes are on the crystal's structure and ground state.", "The gap in r²SCAN is typically 20 to 30% too narrow, by our tests."], "values": {"refractive_index_at_long_wavelengths": 1.73, "electronic_permittivity": 2.99, "refractive_index_at_589_nm": 1.75, "refractive_index_at_589_nm_by_polarisation": {"perpendicular to the bc plane": 1.66, "along b": 1.72, "along c": 1.86}, "birefringence_at_long_wavelengths": 0.185, "birefringence_at_589_nm": 0.198, "abbe_number": 49, "onset_of_direct_absorption_at_1_per_μm_eV": 5.65, "onset_above_band_gap_eV": 0.56, "onset_of_direct_absorption_at_10_per_μm_eV": 5.84, "direct_absorption_at_589_nm_per_μm": 0, "efficiency_of_an_ideal_solar_cell_0.5_μm_thick_by_direct_absorption_percent": 0.0}, "structure": {"cell": {"a": 7.007, "b": 3.729, "c": 7.23, "beta": 118.41}, "sites": [["Sr", "2a", 0, 0, 0], ["Ca", "2b", 0, 0.2979, 0.5], ["O", "4c", 0.2297, -0.0021, 0.8198], ["O", "4c", 0.2503, 0.7996, 0.6507]], "relaxed_in": "r²SCAN", "starting_structure": "a calculated one from the Open Quantum Materials Database"}, "ground_state": {"method": "r²SCAN", "program": "dft", "energy_above_hull_meV_per_atom": 18, "magnetic_order": "none"}, "notes_on_the_results": {"notes": ["Every transition is moved up by 1.57 eV, which makes the least direct gap 5.63 eV, as in HSE06. The band gap in HSE06 is 5.10 eV, and without phonons nothing is absorbed between the two.", "The transition across r²SCAN's least direct gap, at a point near k = (0, 0.18, 0), is weak: its Kane energy 2|p|²/m is 0.16 eV, as a mean over polarisations. No transition at that point up to 3.0 eV higher has a mean Kane energy of 1 eV.", "Some polarisation reaches 1 per μm at 5.63 eV, and at 5.82 eV all of them do, a spread of 0.19 eV.", "Up to 13 eV, the mean ε₂, smoothed, has peaks of 1.7 at 6.2 eV, 2.0 at 6.8 eV and 6.4 at 11.7 eV.", "The onsets share the error of HSE06's gap. In our tests on crystals other than halides to which it gave 4 to 6 eV, HSE06 missed 14 measured band gaps by 0.4 eV on average, nearly always too narrow, and 28 edges of absorption by as much, either way."]}, "run_times": {"this_property": ["HSE06 single point with band energies (6 atoms, 64 k-points, bands at 2 k-points): 21 s on 16 vCPUs (AMD EPYC).", "r²SCAN single point with independent-particle optics, 2 runs (6 atoms, 240 k-points): 9 s (1 k-point for the optics, 22 empty bands) and 53 s (29 empty bands) on 4 vCPUs (AMD EPYC).", "Together these used 9.7 vCPU-minutes."]}}